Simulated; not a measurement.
{"title": "The residual resistivity of TiSi2 (C54) with O between the sites, 6.2 for each 100 of all its sites", "composition, at.%": {"Ti": 31.4, "Si": 62.8, "O": 5.8}, "the perfect crystal": "TiSi2 (C54), Fddd (70)", "series": ["The residual resistivity of TiSi2 (C54) with O between the sites", "The residual resistivity of TiSi2 (C54) with defects, about 6 for each 100 of all the crystal's sites", "The residual resistivity of conductors with O between the sites, about 6 for each 100 of all the crystal's sites"], "method": "The Kubo–Greenwood formula, summed by our own script on the levels and velocities of plane-wave PAW DFT in VASP 6.6.1, in r²SCAN, PBEsol and LDA, all on structures that PBEsol relaxed at 520 eV on 2×2×2 k-points. Each method has one self-consistent run on each cell, on 8 other inequivalent k-points, at 400 eV, with a Gaussian smearing of 0.1 eV and the PBE PAW datasets O, Si and Ti_pv. The runs have no spin, and no moments were tried. A periodic cell conducts perfectly by itself, so each one's conductivity, as a mean over directions, was summed with an added scattering rate η of 0.1 to 0.5 eV (a Lorentzian's half width), and fitted to 1/(ρ + aη) + cη. The result is the cells' mean ρ, and the extrapolation is our own. The atoms are at rest, so it leaves out phonons, as well as grain boundaries, surfaces, spin–orbit coupling and localisation beyond the cell.", "structures found by": "Three supercells of different shapes each had 70 Ti and 140 Si sites. In each, 13 O atoms were put at random, but at least 2.45 Å apart, on images of one place. That place is the lowest that the learned potential PET-MAD found for a lone one, by relaxing it from 8 holes and points between neighbours. Each cell was shaken and relaxed on PET-MAD, and PBEsol then relaxed its atoms and its cell. The disorder is frozen in, and wasn't annealed. We didn't calculate whether the crystal would hold so much, or would hold it in this form, so a real film may instead have other defects, clusters or a second phase.", "our tests": "We compared about 680 of our results with about 3 defects for each 100 sites, in PBEsol, with the dilute limit by another method and program, which they needn't match exactly. In hosts with ample carriers, about 530 defects with no spin gave a median of 0.99 times that limit, with four fifths between 0.78 and 1.22 times, and all between 0.3 and 2.5. Another 70 weak scatterers, whose limit is under 5 µΩ·cm, gave 0.8 to 2.3 times, and 34 that were run with spin 0.2 to 1.9. In semimetals and other hosts with few carriers, 46 gave 0.1 to 3.3 times. That leaves out the cases that we call unresolved and ten whose guests lay in another place, and no larger amount was compared. The functionals share these errors, so their spread is no bound on them.", "lab check": "This method narrowly passed its lab check on crystals. r²SCAN (or PBEsol, for three with moments) was off by a factor of 1.32 on average, where our limit for passing is 1.35, against the measured residual resistivities of 21 crystals with 2 to 26% of vacancies or solutes. It gave 0.6 to 1.3 times the measured value, but 3.5 times for one nitride whose perfect crystal is unstable. It put in the right order all ten pairs that differ only in amount, and whose measured values differ by over 20%. None had interstitials or exchanged atoms, and none was of NiAl, TiN, Ru, Mo, Rh or Ir.", "results": {"r²SCAN": {"the same from each cell alone, µΩ·cm": [145, 120], "the same from η of 0.2 to 0.6 eV, µΩ·cm": 138, "the same for the perfect crystal, which should give zero, µΩ·cm": 1.1, "states at the Fermi level, per eV and atom": 0.3, "the perfect crystal's states there": 0.36}, "PBEsol": {"the same from each cell alone, µΩ·cm": [149, 123, 135], "the same from η of 0.2 to 0.6 eV, µΩ·cm": 141, "the same for the perfect crystal, which should give zero, µΩ·cm": 1.4, "states at the Fermi level, per eV and atom": 0.33, "the perfect crystal's states there": 0.39}, "LDA": {"the same from each cell alone, µΩ·cm": [151, 124], "the same from η of 0.2 to 0.6 eV, µΩ·cm": 143, "the same for the perfect crystal, which should give zero, µΩ·cm": 1.4, "states at the Fermi level, per eV and atom": 0.33, "the perfect crystal's states there": 0.4}}, "the methods' range, as % of their mean": 3, "the resistivity over the number of defects for each 100 of all the sites, µΩ·cm": {"r²SCAN": 21, "PBEsol": 22, "LDA": 22}, "each element's rough share of the states at the Fermi level within the atoms' spheres, in r²SCAN, %": {"Ti": 81, "Si": 16, "O": 3}, "the relaxed cells, in PBEsol": {"density, g/cm³": 4.13, "the perfect crystal's density, g/cm³": 4.18, "swelling over the perfect crystal with as many sites, % by volume (unsure by 0.5 points or more)": 4.0, "a guest's mean number of host atoms within 1.25 times its distance from the second nearest": {"Si": 2.0, "Ti": 0.3}, "the largest principal strain of any cell against the perfect crystal, at equal volumes, % (unsure by up to 2 points)": 1.0, "rms move of the atoms from their sites, Å": 0.18, "shortest and typical distance from an atom of the first element to the nearest of the second, Å": {"O–O": [2.53, 4.22], "O–Ti": [1.96, 2.2], "O–Si": [1.69, 1.7], "Ti–Ti": [3.06, 3.17], "Ti–Si": [2.42, 2.53], "Si–Si": [2.3, 2.49]}}, "the first cell": {"vectors, Å": [[-4.824, -12.451, 4.3], [4.832, 4.182, 12.999], [-11.924, 8.252, 4.31]], "atoms, Å": [["O", -3.11, -2.89, 7.39], ["O", -3.09, -1.15, 5.51], ["O", 0.65, 1.12, 9.84], ["O", -5.28, 3.13, 5.42], ["O", 1.84, -0.98, 14.04], ["O", -6.53, -3.12, 18.39], ["O", -4.18, -2.97, 14.25], ["O", -11.34, -3.18, 9.67], ["O", -10.26, 7.1, 9.85], ["O", -1.64, -4.85, 16.5], ["O", -5.37, -7.26, 7.57], ["O", -11.36, 0.99, 13.99], ["O", -10.24, 5.39, 11.72], ["Si", -15.46, -3.52, 10.78], ["Si", -3.56, -9.13, 6.46], ["Si", -14.29, -2.82, 12.92], ["Si", -2.38, -5.42, 8.67], ["Si", -3.85, -3.84, 6.17], ["Si", -3.86, -0.34, 6.81], ["Si", -2.26, -2.75, 8.9], ["Si", -2.4, 2.89, 8.71], ["Si", -1.32, 0.76, 6.43], ["Si", -1.12, 3.5, 6.48], ["Si", -0.2, 1.61, 8.43], ["Si", -4.81, -5.5, 12.99], ["Si", -3.47, -7.63, 10.91], ["Si", -3.59, -4.8, 10.85], ["Si", -2.33, -6.88, 12.99], ["Si", -2.38, -1.32, 13.01], ["Si", -1.12, -3.49, 10.92], ["Si", -1.2, -0.72, 10.92], ["Si", 0.02, -2.84, 13.0], ["Si", 0.06, 2.73, 12.96], ["Si", 1.51, 0.45, 11.15], ["Si", 1.27, 3.51, 10.81], ["Si", 2.54, 1.53, 13.03], ["Si", -2.66, -5.81, 17.49], ["Si", -1.15, -7.55, 15.15], ["Si", -0.97, -4.89, 14.89], ["Si", -4.75, -11.18, 4.32], ["Si", -4.96, -5.72, 4.44], ["Si", 1.2, -3.49, 15.12], ["Si", 0.95, -0.6, 15.45], ["Si", -2.44, -6.94, 4.24], ["Si", -2.19, -1.48, 4.06], ["Si", -1.18, -3.44, 2.1], ["Si", -1.06, -0.69, 2.05], ["Si", -11.96, 5.43, 8.51], ["Si", -4.75, -9.73, 8.63], ["Si", -6.1, 0.64, 6.45], ["Si", -6.19, 3.59, 6.8], ["Si", -4.8, 1.44, 8.66], ["Si", -9.57, -5.51, 13.0], ["Si", -3.5, 4.94, 6.56], ["Si", -8.36, -4.89, 10.81], ["Si", -2.34, 5.53, 8.7], ["Si", -7.15, -1.31, 12.97], ["Si", -6.05, -3.44, 10.71], ["Si", -6.0, -0.65, 10.82], ["Si", -4.97, -2.69, 12.75], ["Si", -4.75, 2.79, 12.98], ["Si", -3.59, 0.76, 10.83], ["Si", -3.57, 3.44, 10.85], ["Si", -2.36, 1.35, 12.97], ["Si", -2.39, 6.82, 13.0], ["Si", -1.2, 4.87, 10.83], ["Si", -6.05, -4.9, 15.18], ["Si", -0.03, 5.38, 12.97], ["Si", -4.77, -1.27, 17.27], ["Si", -3.28, -3.79, 15.43], ["Si", -3.54, -0.55, 15.12], ["Si", -2.58, -2.49, 17.26], ["Si", -7.2, -1.36, 4.31], ["Si", -1.21, 0.77, 15.11], ["Si", -1.14, 3.4, 15.15], ["Si", -4.87, -2.81, 4.24], ["Si", -4.53, 2.46, 4.06], ["Si", -3.54, 0.63, 2.17], ["Si", -8.33, -8.95, 6.47], ["Si", -2.27, 1.43, 4.32], ["Si", -7.16, -5.42, 8.69], ["Si", -6.21, -7.72, 6.17], ["Si", -6.14, -4.76, 6.53], ["Si", -4.53, -6.73, 8.96], ["Si", -4.87, -1.34, 8.75], ["Si", -8.36, 4.88, 6.43], ["Si", -13.09, -4.94, 10.68], ["Si", -7.15, 5.45, 8.71], ["Si", -11.94, -1.53, 12.92], ["Si", -10.51, -3.59, 11.09], ["Si", -10.76, -0.64, 10.81], ["Si", -9.47, -2.66, 13.05], ["Si", -9.5, 2.78, 12.92], ["Si", -8.37, 0.75, 10.81], ["Si", -8.35, 3.46, 10.78], ["Si", -7.15, 1.35, 12.96], ["Si", -7.09, 6.9, 12.92], ["Si", -5.95, 4.87, 10.84], ["Si", -5.96, 7.57, 10.82], ["Si", -4.75, 5.47, 12.99], ["Si", -9.55, -1.37, 17.3], ["Si", -8.42, -3.56, 15.04], ["Si", -8.3, -0.73, 15.07], ["Si", -7.38, -2.63, 16.99], ["Si", -7.09, 2.8, 17.26], ["Si", -5.94, 0.76, 15.1], ["Si", -5.9, 3.42, 15.12], ["Si", -4.74, 1.34, 17.27], ["Si", -9.53, 2.73, 4.3], ["Si", -3.54, 4.86, 15.13], ["Si", -3.52, 7.51, 15.17], ["Si", -7.17, 1.27, 4.29], ["Si", -11.93, -5.72, 8.58], ["Si", -10.52, -7.79, 6.8], ["Si", -10.76, -4.77, 6.48], ["Si", -9.46, -6.77, 8.76], ["Si", -9.55, -1.32, 8.61], ["Si", -8.41, -3.38, 6.46], ["Si", -8.38, -0.74, 6.47], ["Si", -7.23, -2.75, 8.62], ["Si", -7.23, 2.68, 8.75], ["Si", -13.2, 0.56, 10.67], ["Si", -1.27, -4.98, 6.44], ["Si", -12.19, 1.54, 12.63], ["Si", -0.14, -1.36, 8.73], ["Si", -11.02, 4.55, 10.47], ["Si", 0.87, -0.37, 6.81], ["Si", -9.35, 5.62, 13.18], ["Si", 2.45, 2.89, 8.66], ["Si", -8.33, 9.02, 10.86], ["Si", -13.09, -0.82, 15.11], ["Si", -7.1, 9.62, 12.99], ["Si", 0.15, -5.59, 12.83], ["Si", -10.5, 0.52, 15.39], ["Si", -10.65, 3.5, 15.06], ["Si", -9.42, 1.4, 17.34], ["Si", -9.22, 6.68, 17.01], ["Si", -8.22, 4.8, 15.21], ["Si", -8.15, 7.64, 15.02], ["Si", -7.03, 5.47, 17.32], ["Si", -7.02, 11.06, 17.25], ["Si", -5.85, 9.0, 15.11], ["Si", -10.7, -0.77, 19.43], ["Si", -9.5, 5.41, 4.27], ["Si", -14.34, -1.4, 8.6], ["Si", -8.35, 0.57, 19.36], ["Si", -13.13, -0.75, 6.41], ["Si", -12.18, -2.63, 8.3], ["Si", -11.93, 2.72, 8.54], ["Si", -10.73, 0.7, 6.44], ["Si", -10.74, 3.38, 6.4], ["Si", -9.55, 1.28, 8.61], ["Si", -9.37, 6.76, 8.41], ["Ti", -1.13, -6.28, 10.77], ["Ti", -2.38, -8.31, 8.63], ["Ti", -1.12, 2.03, 10.82], ["Ti", -2.38, 0.11, 8.74], ["Ti", -3.65, -6.3, 15.11], ["Ti", 0.04, 4.24, 8.68], ["Ti", -1.18, -2.03, 15.17], ["Ti", -2.43, -4.09, 13.03], ["Ti", -3.59, -2.08, 2.12], ["Ti", 0.07, -0.09, 13.09], ["Ti", -5.95, -10.44, 6.48], ["Ti", 2.46, 4.15, 12.97], ["Ti", -3.63, -6.39, 6.5], ["Ti", -4.73, -8.4, 4.3], ["Ti", -1.38, -2.1, 6.46], ["Ti", -2.36, -4.21, 4.25], ["Ti", 1.24, 2.16, 6.48], ["Ti", 0.06, -0.04, 4.32], ["Ti", -3.57, 6.2, 10.83], ["Ti", -4.74, 4.19, 8.72], ["Ti", -5.92, -2.06, 15.07], ["Ti", -7.17, -4.14, 12.94], ["Ti", -3.54, 2.12, 15.13], ["Ti", -4.76, 0.04, 12.96], ["Ti", -1.13, 6.15, 15.12], ["Ti", -2.35, 4.1, 12.99], ["Ti", -8.39, -6.19, 6.52], ["Ti", -4.87, -4.16, 17.39], ["Ti", -6.03, -2.07, 6.48], ["Ti", -7.2, -4.12, 4.3], ["Ti", -3.58, 2.23, 6.5], ["Ti", -4.73, -0.15, 4.34], ["Ti", -5.98, -6.17, 10.87], ["Ti", -7.1, -8.21, 8.62], ["Ti", -3.57, -2.02, 10.84], ["Ti", -4.73, -4.04, 8.62], ["Ti", -10.74, -2.13, 15.14], ["Ti", -11.98, -4.23, 12.98], ["Ti", -8.31, 2.07, 15.13], ["Ti", -9.59, 0.06, 12.98], ["Ti", -5.91, 6.21, 15.13], ["Ti", -7.16, 4.14, 12.98], ["Ti", -8.25, -2.17, 19.41], ["Ti", -4.73, 8.26, 12.95], ["Ti", -10.74, -2.06, 6.39], ["Ti", -7.12, 0.01, 17.24], ["Ti", -8.36, 2.06, 6.48], ["Ti", -4.71, 4.14, 17.29], ["Ti", -5.94, 6.21, 6.55], ["Ti", -7.09, 4.0, 4.4], ["Ti", -8.36, -2.04, 10.82], ["Ti", -9.6, -4.09, 8.66], ["Ti", -5.96, 2.1, 10.84], ["Ti", -7.19, -0.01, 8.66], ["Ti", 1.17, -2.1, 10.82], ["Ti", 0.03, -4.04, 8.62], ["Ti", -8.26, 10.37, 15.13], ["Ti", -9.57, 8.43, 13.08], ["Ti", -10.69, 2.02, 19.42], ["Ti", -11.92, -0.06, 17.32], ["Ti", -13.18, 2.07, 6.41], ["Ti", -9.51, 4.08, 17.27], ["Ti", -10.71, 6.15, 6.4], ["Ti", -7.06, 8.28, 17.25], ["Ti", -13.07, -2.2, 10.73], ["Ti", -14.33, -4.24, 8.56], ["Ti", -10.74, 2.04, 10.71], ["Ti", -11.95, -0.01, 8.57], ["Ti", -8.42, 6.22, 10.8], ["Ti", -9.52, 4.04, 8.53]]}, "run_times": ["relaxations with the learned potential PET-MAD, and not DFT, 5 runs (55 to 223 atoms): 29 to 64 s each on 4 vCPUs (AMD EPYC, Intel Xeon).", "PBEsol relaxation, in VASP, 5 runs (210 to 223 atoms): 850 to 7,318 s each on 32 vCPUs (AMD EPYC).", "r²SCAN single point with optical matrix elements, in VASP, 6 runs (210 to 223 atoms): 1,376 to 5,180 s each on 32 vCPUs (AMD EPYC, Intel Xeon).", "PBEsol single point with optical matrix elements, in VASP, 6 runs (210 to 223 atoms): 994 to 3,327 s each on 32 vCPUs (AMD EPYC, Intel Xeon).", "LDA single point with optical matrix elements, in VASP, 6 runs (210 to 223 atoms): 929 to 2,464 s each on 32 vCPUs (AMD EPYC, Intel Xeon)."]}